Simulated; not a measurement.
{"material": "amorphous SiO₂/largely crystalline HfO₂ with an oxide layer of 75% Ba and 25% Rb", "family": "dipole layers between amorphous silica and largely crystalline hafnia", "design": {"dopant": "Ba", "codopant": "Rb", "share": 25}, "added_cations_1e14_per_cm2": {"Ba": 5.44, "Rb": 1.81}, "method": "Learned potentials made this structure. NEP89 quenched the two films, and PET-MAD relaxed them, and then, with every mass set to 25 u, melted the middle of the stack at 5000 K, held it at 3200 K for 4.5 ps, cooled it to 1400 K in 9 ps and then to 100 K, and relaxed it. r²SCAN at 500 eV (PAW, Γ point, dipole correction) then relaxed it for up to 12 steps, towards 0.12 eV/Å. Atoms tagged 0 stayed where the potentials put them, and those tagged 2 moved as one body. The undoped stacks' and crystalline oxides' values were calculated beforehand in the DFT code, with the same PAW files. A threshold shift is the vacuum step of a blank, which is the same stack with a layer of HfO₂, less this stack's.", "check_against_measurements": "This method missed its check: for six elements, differences between mean shifts were 0.32 V off, where 0.25 was allowed and predicting no change gives 0.44. That supports a large change's direction, and not its size. The other quantities are unchecked. No measured shift was compared for Ba. No measured shift was compared for Rb.", "limits": "There is no silicon channel, gate metal or fixed charge, and the layer was put at the interface by hand. The potentials have no explicit long-range electrostatics. PET-MAD's energies favour large dipoles more than r²SCAN's do, so it probably exaggerates differences between layers. The slab's free faces can set its gap. The melt's height is fixed by an assumed volume for each oxide, which the added thickness mostly repeats.", "note": "This is one small glass. Its step scatters from glass to glass by 0.6 to 1.2 V, depending on the layer, so only the mean of many is a prediction. A state's shares are as the DFT code divides it among the atoms, and another division would give other shares.", "zero_of_the_shifts": "The blank only adds HfO₂ to HfO₂, which should shift nothing, yet its vacuum step lies 0.26 ± 0.05 V from that of the stack with no layer, for an unknown cause. So the zero of these shifts is unsure by about that much, and those from the blank were mostly more negative than the measured ones.", "threshold_shift_of_all_cells_V": {"mean": -1.419, "standard_error": 0.091, "cells": 123, "mean_from_the_stack_with_no_layer": -1.155}, "r2SCAN": {"vacuum_step_hafnia_less_silica_eV": 0.135, "slab_gap_eV": 3.28, "highest_filled_state_shares": {"O": 0.94, "Si": 0.0, "Hf": 0.02, "Ba": 0.02, "Rb": 0.01}, "lowest_empty_state_shares": {"O": 0.61, "Si": 0.3, "Hf": 0.0, "Ba": 0.07, "Rb": 0.01}, "threshold_shift_V": -1.505, "largest_force_left_eV_per_angstrom": 0.108, "dopants": {"Ba": {"effective_coordination_number": 5.02, "oxygen_bond_angstrom": 2.67, "share_of_its_oxygens_on_Si": 0.63, "share_of_its_oxygens_on_Hf": 0.56}, "Rb": {"effective_coordination_number": 4.87, "oxygen_bond_angstrom": 2.779, "share_of_its_oxygens_on_Si": 0.56, "share_of_its_oxygens_on_Hf": 0.56}}, "Si_O_Si_bridges": 42, "oxygens_on_one_Si": 12, "O_O_bonds": 0}, "structure_from_the_learned_potentials": {"cell_angstrom": [10.5, 10.5, 30.0], "elements": "O O Si O O O O Si Si O O Si O O O Si O O Si Si Si O O Si O O O Si O O Si Si O O O O O Si Si O O O Si Si O O Si O O Si O O O O O O O O O Si O Si Si O O O O Si Si O O Si Hf O O O Hf Hf O O O Hf O Hf O Hf Hf O O Hf Hf O O O O Hf O O O O Hf Hf O Hf Hf O O O O O O O O O Hf Hf Hf Hf O O O O O Hf O O Hf O O O O Hf O O O Hf Hf O O O Hf O O O O O O Ba Rb O Ba Ba O O Ba Ba Ba Rb O", "tags": "100010111010110001101101111100110011101101010001000101011110010100001000112212121111212222222122211212122112112211121222122111111112122211221221111111111111111", "positions_angstrom": [[2.124, 1.66, 13.136], [0.514, 7.755, 8.276], [7.578, 5.099, 6.314], [5.448, 2.96, 7.668], [9.816, 7.933, 12.443], [6.96, 9.418, 6.097], [9.378, 10.351, 13.62], [9.667, 6.547, 11.588], [2.524, 0.622, 9.727], [1.35, 4.02, 5.73], [1.357, 9.584, 13.116], [0.034, 3.964, 6.714], [1.108, 1.428, 10.014], [8.251, 3.449, 18.625], [3.249, 5.728, 5.96], [6.077, 6.374, 8.568], [7.47, 6.648, 5.74], [9.795, 6.489, 9.967], [10.046, 0.866, 10.366], [3.808, 7.034, 6.724], [5.371, 3.174, 11.224], [0.365, 5.6, 12.129], [5.039, 7.69, 5.895], [2.957, 3.075, 13.006], [3.037, 3.761, 14.494], [8.604, 1.42, 10.961], [6.152, 1.955, 10.557], [6.635, 5.882, 11.721], [6.71, 7.757, 8.001], [0.316, 5.029, 7.906], [7.062, 0.681, 10.119], [2.623, 0.105, 12.833], [4.504, 6.445, 8.098], [2.979, 3.756, 7.801], [4.443, 2.681, 12.475], [3.004, 0.085, 11.198], [2.308, 4.041, 11.898], [4.164, 3.02, 8.625], [1.802, 3.838, 15.684], [10.38, 9.984, 11.086], [4.05, 3.232, 5.477], [1.815, 5.859, 9.881], [5.555, 2.891, 6.062], [10.269, 9.494, 12.639], [9.461, 0.794, 8.908], [3.743, 1.508, 9.034], [9.966, 0.881, 7.379], [3.825, 10.031, 13.683], [0.534, 10.145, 7.066], [2.902, 4.169, 6.21], [2.411, 9.718, 8.805], [8.244, 5.918, 11.973], [6.595, 4.036, 5.55], [6.798, 1.96, 17.225], [0.008, 2.388, 7.102], [5.988, 9.206, 16.37], [5.496, 2.181, 20.464], [6.223, 6.282, 10.15], [2.826, 6.697, 12.153], [0.559, 6.25, 8.917], [9.084, 4.483, 6.148], [8.216, 2.794, 17.074], [1.488, 8.949, 7.72], [4.492, 3.819, 10.004], [8.576, 0.774, 6.568], [6.12, 1.372, 5.887], [6.996, 5.216, 7.85], [7.029, 0.372, 6.823], [1.902, 5.587, 11.524], [2.605, 8.134, 6.834], [6.599, 0.377, 8.447], [6.583, 7.89, 6.377], [0.848, 1.682, 17.988], [4.641, 6.671, 15.736], [6.605, 5.473, 24.515], [1.686, 0.225, 22.709], [4.315, 3.775, 20.451], [2.797, 8.972, 22.99], [0.45, 3.846, 18.458], [9.463, 3.723, 22.51], [5.549, 5.432, 20.382], [1.952, 5.297, 18.86], [0.41, 4.026, 14.923], [9.656, 3.69, 20.218], [4.163, 1.975, 24.479], [1.893, 9.058, 18.597], [0.211, 0.222, 24.096], [4.216, 0.226, 22.515], [9.412, 1.974, 24.47], [2.8, 1.975, 22.999], [8.047, 5.472, 22.987], [9.41, 5.478, 24.466], [6.607, 8.968, 24.515], [3.495, 3.914, 18.673], [1.354, 1.973, 24.523], [5.462, 0.219, 24.1], [4.214, 3.722, 22.515], [3.242, 8.861, 17.105], [3.252, 9.006, 20.584], [6.933, 3.72, 22.708], [4.255, 7.128, 20.399], [5.46, 7.22, 24.093], [0.491, 9.116, 20.278], [5.461, 3.721, 24.1], [8.049, 1.972, 22.992], [8.335, 5.408, 20.799], [2.962, 5.466, 20.841], [1.684, 3.723, 22.709], [2.609, 0.591, 18.816], [5.829, 7.958, 19.491], [9.461, 7.222, 22.503], [6.933, 0.221, 22.705], [0.381, 5.366, 20.411], [8.476, 8.824, 20.953], [6.935, 1.463, 19.228], [0.208, 3.723, 24.098], [5.084, 7.777, 17.256], [2.797, 5.474, 22.993], [1.353, 5.475, 24.517], [9.465, 0.226, 22.508], [0.996, 7.162, 18.652], [4.211, 7.22, 22.509], [6.606, 1.969, 24.519], [3.988, 0.514, 20.3], [8.253, 1.948, 20.873], [0.12, 1.788, 19.908], [9.538, 0.042, 20.442], [0.569, 10.187, 17.664], [2.033, 5.154, 16.626], [6.554, 6.15, 17.614], [3.552, 6.742, 18.617], [0.208, 7.222, 24.09], [9.557, 1.905, 16.842], [1.68, 7.223, 22.698], [4.163, 8.97, 24.465], [8.047, 8.971, 22.985], [7.114, 6.442, 19.447], [5.38, 0.218, 18.931], [6.931, 7.222, 22.698], [1.355, 8.969, 24.515], [10.03, 7.275, 20.355], [9.412, 8.973, 24.46], [4.162, 5.475, 24.47], [2.984, 2.144, 20.946], [6.356, 4.275, 11.859], [2.018, 2.423, 16.479], [8.315, 0.121, 18.936], [4.556, 8.348, 10.917], [6.746, 9.172, 13.663], [8.877, 7.146, 18.77], [2.707, 7.505, 14.602], [5.164, 4.421, 16.408], [5.825, 6.883, 12.602], [6.724, 9.864, 10.897], [9.318, 2.535, 13.819], [4.347, 0.574, 16.44], [9.655, 5.646, 16.753], [8.685, 9.612, 16.542], [8.013, 3.84, 15.873]]}, "structure_after_r2SCAN": {"cell_angstrom": [10.5, 10.5, 30.0], "elements": "O O Si O O O O Si Si O O Si O O O Si O O Si Si Si O O Si O O O Si O O Si Si O O O O O Si Si O O O Si Si O O Si O O Si O O O O O O O O O Si O Si Si O O O O Si Si O O Si Hf O O O Hf Hf O O O Hf O Hf O Hf Hf O O Hf Hf O O O O Hf O O O O Hf Hf O Hf Hf O O O O O O O O O Hf Hf Hf Hf O O O O O Hf O O Hf O O O O Hf O O O Hf Hf O O O Hf O O O O O O Ba Rb O Ba Ba O O Ba Ba Ba Rb O", "tags": "100010111010110001101101111100110011101101010001000101011110010100001000112212121111212222222122211212122112112211121222122111111112122211221221111111111111111", "positions_angstrom": [[2.188, 1.547, 13.1], [0.514, 7.755, 8.276], [7.578, 5.099, 6.314], [5.448, 2.96, 7.668], [9.986, 7.746, 12.456], [6.96, 9.418, 6.097], [9.555, 10.187, 13.538], [9.701, 6.409, 11.566], [2.548, 0.598, 9.739], [1.35, 4.02, 5.73], [1.513, 9.429, 12.984], [0.034, 3.964, 6.714], [1.102, 1.333, 10.073], [8.523, 3.241, 18.406], [3.249, 5.728, 5.96], [6.077, 6.374, 8.568], [7.47, 6.648, 5.74], [9.79, 6.457, 9.947], [10.055, 0.696, 10.364], [3.808, 7.034, 6.724], [5.426, 3.156, 11.166], [0.347, 5.36, 12.017], [5.039, 7.69, 5.895], [3.023, 2.952, 12.887], [3.218, 3.698, 14.318], [8.619, 1.189, 11.007], [6.3, 2.025, 10.464], [6.638, 5.875, 11.72], [6.71, 7.757, 8.001], [0.316, 5.029, 7.906], [7.06, 0.631, 10.113], [2.736, 0.012, 12.798], [4.504, 6.445, 8.098], [2.979, 3.756, 7.801], [4.487, 2.514, 12.326], [3.1, 0.047, 11.162], [2.337, 3.867, 11.751], [4.164, 3.02, 8.625], [2.014, 3.701, 15.531], [10.418, 9.766, 10.979], [4.05, 3.232, 5.477], [1.822, 5.836, 9.851], [5.555, 2.891, 6.062], [10.424, 9.315, 12.56], [9.461, 0.794, 8.908], [3.743, 1.508, 9.034], [9.966, 0.881, 7.379], [3.965, 9.946, 13.605], [0.534, 10.145, 7.066], [2.902, 4.169, 6.21], [2.411, 9.718, 8.805], [8.244, 5.882, 11.959], [6.595, 4.036, 5.55], [7.076, 1.721, 17.014], [0.008, 2.388, 7.102], [6.276, 8.968, 16.175], [5.773, 1.974, 20.203], [6.229, 6.263, 10.143], [2.816, 6.505, 12.153], [0.559, 6.25, 8.917], [9.084, 4.483, 6.148], [8.484, 2.574, 16.872], [1.488, 8.949, 7.72], [4.536, 3.833, 9.973], [8.576, 0.774, 6.568], [6.12, 1.372, 5.887], [6.996, 5.216, 7.85], [7.029, 0.372, 6.823], [1.904, 5.424, 11.471], [2.605, 8.134, 6.834], [6.599, 0.377, 8.447], [6.583, 7.89, 6.377], [1.147, 1.462, 17.785], [4.885, 6.431, 15.566], [6.911, 5.245, 24.293], [1.992, -0.003, 22.487], [4.567, 3.542, 20.225], [3.103, 8.744, 22.769], [0.722, 3.621, 18.254], [9.769, 3.495, 22.288], [5.821, 5.186, 20.156], [2.203, 5.106, 18.658], [0.626, 3.875, 14.767], [9.946, 3.479, 19.999], [4.469, 1.747, 24.257], [2.184, 8.837, 18.405], [0.517, -0.006, 23.874], [4.522, -0.002, 22.293], [9.718, 1.747, 24.248], [3.106, 1.747, 22.778], [8.353, 5.244, 22.765], [9.716, 5.25, 24.244], [6.913, 8.74, 24.294], [3.759, 3.728, 18.437], [1.66, 1.745, 24.301], [5.768, -0.009, 23.878], [4.52, 3.494, 22.294], [3.553, 8.637, 16.909], [3.544, 8.783, 20.351], [7.239, 3.492, 22.486], [4.546, 6.891, 20.185], [5.766, 6.992, 23.871], [0.784, 8.915, 20.046], [5.767, 3.493, 23.879], [8.355, 1.744, 22.771], [8.623, 5.163, 20.575], [3.244, 5.242, 20.622], [1.99, 3.495, 22.488], [2.923, 0.387, 18.575], [6.122, 7.686, 19.25], [9.767, 6.994, 22.282], [7.239, -0.007, 22.484], [0.658, 5.169, 20.19], [8.781, 8.598, 20.723], [7.227, 1.214, 19.014], [0.514, 3.495, 23.877], [5.384, 7.542, 17.07], [3.103, 5.246, 22.771], [1.659, 5.247, 24.295], [9.771, -0.002, 22.286], [1.246, 6.97, 18.408], [4.517, 6.992, 22.287], [6.912, 1.741, 24.297], [4.281, 0.287, 20.088], [8.549, 1.71, 20.643], [0.418, 1.554, 19.676], [9.829, -0.168, 20.231], [0.895, 9.967, 17.41], [2.232, 5.023, 16.452], [6.847, 5.877, 17.373], [3.799, 6.556, 18.415], [0.514, 6.994, 23.869], [9.833, 1.703, 16.625], [1.986, 6.995, 22.477], [4.469, 8.743, 24.244], [8.353, 8.744, 22.763], [7.387, 6.154, 19.217], [5.695, -0.055, 18.759], [7.237, 6.994, 22.476], [1.661, 8.742, 24.294], [10.301, 7.081, 20.131], [9.718, 8.745, 24.239], [4.468, 5.247, 24.249], [3.266, 1.919, 20.718], [6.308, 4.287, 11.888], [2.29, 2.277, 16.275], [8.62, -0.108, 18.708], [4.477, 8.24, 10.977], [6.9, 9.188, 13.538], [9.134, 6.913, 18.554], [2.876, 7.256, 14.635], [5.402, 4.169, 16.215], [5.847, 6.896, 12.593], [6.593, 9.838, 10.86], [9.557, 2.318, 13.738], [4.618, 0.355, 16.301], [9.834, 5.5, 16.507], [8.976, 9.34, 16.371], [8.246, 3.611, 15.664]]}, "run_times": ["melt and quench of 2 cells with the learned potential PET-MAD, 64 runs (159 atoms): 1,761 to 6,635 s each on 4 vCPUs (AMD EPYC, Intel Xeon).", "r²SCAN relaxation, 123 runs (159 atoms): 126 to 4,817 s each on 16 vCPUs (AMD EPYC, Intel Xeon).", "HSE06 single point, 4 runs (159 atoms): 655 to 1,001 s each on 16 vCPUs (Intel Xeon)."]}